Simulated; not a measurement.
{"formula": "MgRhF6", "space_group": "P312", "property": "magnetic ordering temperature, exchange couplings and magnons", "method": {"name": "r²SCAN fit to collinear orders' energies, with a classical Monte Carlo", "program": "The DFT code and UppASD 6.0.2", "known_error": "On insulators in our tests, it came within a quarter of the measured ordering temperature for 8 of 17, and was mostly too high."}, "notes": ["The couplings are from the energies of collinear orders, with the relaxed crystal held. 18 runs were made, in cells of up to 32 atoms. The k-meshes have 48 to 144 points.", "The magnons are from linear spin-wave theory without anisotropy.", "The Curie–Weiss temperature is much rougher than an ordering temperature, and can have the wrong sign where couplings compete.", "A coupling's neighbours are the number of such pairs that an atom of its first site has, on average.", "With the same couplings, quantum spins S would have mean-field and Curie–Weiss temperatures (S + 1)/S times as large as these classical ones.", "The remaining notes are on the crystal's structure and ground state.", "r²SCAN can choose the wrong magnetic order, or give one to a crystal that really has none."], "caution": "The crystal's structure or ground state is in some doubt; see the notes after the results.", "structure": {"cell": {"a": 4.826, "c": 4.605}, "sites": [["Mg", "1a", 0, 0, 0], ["Rh", "1d", "1/3", "2/3", 0.5], ["F", "6l", 0.0154, 0.344, 0.2537]], "relaxed_in": "r²SCAN", "starting_structure": "a calculated one from the Alexandria database"}, "values": {"neel_temperature_K": 8.6, "mean_field_temperature_K": 28, "curie_weiss_temperature_K": -26, "model_keeps_the_order": true, "magnon_bandwidth_meV": 15, "fastest_magnon_speed_km_per_s": 9.6, "slowest_magnon_speed_km_per_s": 1.7, "mean_spins_with_what_they_induce_μB": {"Rh": 1.0}, "chief_couplings": [{"pair": "Rh–Rh", "distance_Å": 4.61, "neighbours": 2, "spins": "opposed", "J_meV": -3.49}, {"pair": "Rh–Rh", "distance_Å": 4.83, "neighbours": 6, "spins": "parallel", "J_meV": 0.05}, {"pair": "Rh–Rh", "distance_Å": 6.67, "neighbours": 6, "spins": "opposed", "J_meV": -0.01}, {"pair": "Rh–Rh", "distance_Å": 6.67, "neighbours": 6, "spins": "opposed", "J_meV": 0.01}, {"pair": "Rh–Rh", "distance_Å": 8.36, "neighbours": 6, "spins": "parallel", "J_meV": 0.0}, {"pair": "Rh–Rh", "distance_Å": 9.21, "neighbours": 2, "spins": "parallel", "J_meV": -0.02}]}, "ground_state": {"method": "r²SCAN", "program": "dft", "energy_above_hull_meV_per_atom": 15, "magnetic_order": "antiferromagnetic"}, "notes_on_the_results": {"notes": ["They are fitted to E = −Σ J e·e over pairs of unit vectors, so a positive J favours parallel spins. There are 6 couplings, out to 9.2 Å, which take in those of longer bonds. The fit misses the energies by 0.00 meV per spin, where those energies span 7.2 meV per spin.", "All of one atom's couplings add up to: Rh +7.28 meV. In such a sum each counts as positive where it favours this order. In the model, parallel spins lie 7.0 meV per spin above this order, with the structure held.", "In the model this order is stable against every small turn, so no spiral, canting or other order lies lower.", "The remaining notes are on the crystal's structure and ground state.", "The crystal lies 15 meV per atom above another structure of this formula, one from the Materials Project in space group R-3.", "Without a U, the gap in r²SCAN of a compound with moments on an open d shell can be several times too narrow.", "The ground state leaves out spin–orbit coupling, which is strong on Rh, and can change or remove the moments, and with them the order and any gap."]}, "run_times": {"this_property": ["r²SCAN single point, 2 runs (16 atoms, 144 k-points, spin-polarised): 13 to 38 s each on 4 vCPUs (Intel Xeon).", "r²SCAN single point, 16 runs (spin-polarised): from 10 s (16 atoms, 96 k-points) to 77 s (32 atoms, 60 k-points) on 16 vCPUs (Intel Xeon), summing to 8.1 min.", "UppASD, classical Heisenberg Monte Carlo temperature scan with the model's ground state and spin waves (2 spins and 28 couplings per cell, supercells of some thousands of spins): 23 s on 16 vCPUs (AMD EPYC).", "Together these used 2.3 vCPU-hours."]}}